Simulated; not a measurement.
{"material": "amorphous SiO₂/largely crystalline HfO₂ with an oxide layer of 50% P and 50% V, at 10.9×10¹⁴ cations/cm²", "family": "thinner and thicker dipole layers between amorphous silica and largely crystalline hafnia", "design": {"dopant": "P", "codopant": "V", "share": 50, "cations": 12}, "added_cations_1e14_per_cm2": {"P": 5.44, "V": 5.44}, "method": "Learned potentials made this structure. NEP89 quenched the two films, and PET-MAD relaxed them, and then, with every mass set to 25 u, melted the middle of the stack at 5000 K, held it at 3200 K for 4.5 ps, cooled it to 1400 K in 9 ps and then to 100 K, and relaxed it. r²SCAN at 500 eV (PAW, Γ point, dipole correction) then relaxed it for up to 12 steps, towards 0.12 eV/Å. Atoms tagged 0 stayed where the potentials put them, and those tagged 2 moved as one body. The undoped stacks' and crystalline oxides' values were calculated beforehand in the DFT code, with the same PAW files. A threshold shift is the vacuum step of a blank, which is the same stack with a layer of HfO₂, less this stack's. In trials with P alone, at eight cations a cell, no chain of bonds joined the silica to the hafnia in 3 of 16 cells. The shift of such a cell is that of two separate faces with the oxide between them, and not of a bonded gate stack. The blank's layer has as many cations as this one. What HSE06 adds to the blank is taken from a blank with eight. No cell was tested for whether bonds still join the silica to the hafnia.", "check_against_measurements": "At this dose the method failed its check. With La, Al and Y, mean shifts from the blank were 0.37 V off, where predicting no shift gives 0.29, though the three came out in the measured order. From the stack with no layer, which wasn't the check's zero, they were 0.20 V off. The measured values were interpolated or scaled from other doses, and the other elements and quantities are unchecked at this one. No measured shift was compared for P. No measured shift was compared for V.", "limits": "There is no silicon channel, gate metal or fixed charge, and the layer was put at the interface by hand. The potentials have no explicit long-range electrostatics. PET-MAD's energies favour large dipoles more than r²SCAN's do, so it probably exaggerates differences between layers. The slab's free faces can set its gap. The melt's height is fixed by an assumed volume for each oxide, which the added thickness mostly repeats.", "note": "This is one small glass. Its step scatters from glass to glass by 0.6 to 1.2 V, depending on the layer, so only the mean of many is a prediction. A state's shares are as the DFT code divides it among the atoms, and another division would give other shares.", "zero_of_the_shifts": "The blank only adds HfO₂ to HfO₂, which should shift nothing, yet its vacuum step lies 0.41 ± 0.05 V from that of the stack with no layer, for an unknown cause. So the zero of these shifts is unsure by about that much, and those from the blank were mostly more negative than the measured ones.", "r2SCAN": {"vacuum_step_hafnia_less_silica_eV": -2.832, "slab_gap_eV": 1.428, "highest_filled_state_shares": {"O": 0.93, "Si": 0.0, "Hf": 0.0, "P": 0.05, "V": 0.02}, "lowest_empty_state_shares": {"O": 0.23, "Si": 0.0, "Hf": 0.02, "P": 0.01, "V": 0.74}, "threshold_shift_V": 0.745, "largest_force_left_eV_per_angstrom": 0.106, "dopants": {"P": {"effective_coordination_number": 3.88, "oxygen_bond_angstrom": 1.536, "share_of_its_oxygens_on_Si": 0.09, "share_of_its_oxygens_on_Hf": 0.48}, "V": {"effective_coordination_number": 3.55, "oxygen_bond_angstrom": 1.707, "share_of_its_oxygens_on_Si": 0.13, "share_of_its_oxygens_on_Hf": 0.35}}, "Si_O_Si_bridges": 44, "oxygens_on_one_Si": 8, "O_O_bonds": 0}, "structure_from_the_learned_potentials": {"cell_angstrom": [10.5, 10.5, 32.0], "elements": "O O Si O Si O O O O O Si Si O O O O O O O Si O O Si O O O O O Si O O O O Si O Si O Si O O Si O O O Si O O O Si O Si Si Si Si Si O O O O O O O O O Si Si Si Si O Si O Si O O O Hf O O O O O O O Hf Hf O O O O O Hf Hf O O O O O O Hf Hf O O Hf O Hf O O Hf Hf O Hf Hf O O Hf O Hf O O Hf O O O O O O Hf O Hf O O Hf O O O Hf O Hf Hf O O Hf Hf O O P V O O V P O V O O O O O O O P O O O O O O O O V O O V P O O P O O O O O P V O O", "tags": "111011001000011111000100110010101011101010011011010000000011000001111111212212121112222111212211112111111221122112221222212122221122111211222112111111111111111111111111111111111111111111", "positions_angstrom": [[1.85, 4.068, 14.736], [10.305, 4.734, 9.654], [2.315, 0.245, 9.465], [2.556, 7.418, 8.74], [2.846, 4.303, 10.942], [0.6, 1.708, 12.808], [2.048, 0.667, 7.913], [3.734, 3.728, 5.979], [1.302, 9.572, 9.892], [0.396, 8.59, 7.695], [4.088, 7.032, 8.39], [5.14, 9.681, 6.86], [4.251, 5.845, 7.302], [3.997, 3.142, 11.103], [9.679, 0.238, 20.942], [5.862, 2.628, 12.834], [7.102, 9.984, 13.692], [4.324, 8.258, 11.662], [7.866, 5.01, 7.59], [4.957, 4.532, 6.664], [5.914, 10.472, 8.062], [8.278, 0.011, 9.291], [1.022, 4.642, 8.553], [4.654, 8.32, 7.6], [7.567, 1.857, 11.025], [6.226, 9.132, 10.233], [7.579, 8.41, 7.891], [7.849, 2.363, 8.33], [0.789, 2.173, 11.282], [9.134, 9.117, 5.818], [1.447, 3.677, 11.506], [1.551, 3.405, 7.641], [6.903, 4.318, 9.929], [1.189, 8.236, 9.043], [7.888, 4.212, 12.284], [9.962, 6.068, 10.566], [6.751, 5.196, 19.051], [7.139, 3.821, 8.41], [2.682, 6.409, 15.874], [9.204, 5.132, 5.447], [1.842, 5.028, 16.01], [6.347, 9.361, 5.785], [3.873, 10.435, 6.187], [2.403, 4.816, 9.448], [4.804, 9.627, 10.867], [7.524, 7.031, 5.704], [6.025, 6.067, 11.87], [2.009, 1.438, 10.477], [2.306, 0.413, 6.329], [3.769, 10.066, 9.678], [7.704, 5.474, 6.042], [7.001, 9.549, 8.885], [0.225, 5.644, 5.835], [2.143, 3.384, 6.099], [7.676, 8.526, 6.265], [5.615, 3.677, 7.88], [6.231, 4.824, 5.635], [2.024, 1.841, 5.596], [4.898, 6.632, 9.691], [9.992, 1.969, 10.246], [0.423, 7.21, 5.379], [0.58, 5.734, 7.429], [1.295, 9.807, 5.664], [1.266, 4.502, 5.27], [0.193, 8.676, 6.104], [4.636, 6.687, 11.295], [7.254, 5.253, 11.195], [8.474, 1.565, 9.712], [8.372, 6.282, 10.649], [7.415, 2.663, 12.424], [4.913, 0.503, 11.695], [4.509, 2.006, 12.199], [9.057, 6.897, 24.895], [5.561, 6.173, 21.412], [7.308, 9.65, 26.669], [5.56, 8.361, 26.289], [8.716, 7.008, 17.299], [2.062, 4.377, 24.705], [7.337, 0.373, 23.067], [3.811, 1.967, 26.728], [1.665, 7.834, 21.856], [8.179, 4.748, 15.722], [3.81, 0.369, 23.076], [9.064, 3.119, 26.293], [0.309, 0.533, 25.194], [5.565, 4.369, 24.708], [0.313, 1.967, 26.722], [7.077, 3.208, 22.362], [0.404, 10.407, 23.091], [3.856, 3.096, 22.615], [9.058, 8.362, 26.287], [8.972, 9.699, 22.618], [3.805, 9.652, 26.663], [7.309, 7.21, 26.716], [4.953, 3.662, 20.505], [6.788, 0.846, 16.001], [9.435, 7.894, 21.909], [3.628, 5.606, 22.981], [7.309, 5.778, 25.189], [7.454, 6.919, 21.377], [7.14, 8.44, 22.626], [4.809, 3.752, 17.568], [5.603, 9.797, 22.567], [0.303, 5.497, 16.223], [2.248, 9.576, 22.627], [3.806, 7.212, 26.715], [3.809, 4.407, 26.661], [2.078, 4.23, 22.603], [1.833, 2.138, 14.375], [0.305, 9.653, 26.66], [3.808, 5.78, 25.189], [3.599, 2.094, 20.849], [7.336, 5.639, 23.11], [7.313, 1.965, 26.73], [3.81, 0.533, 25.201], [0.311, 4.408, 26.656], [3.581, 6.84, 21.125], [5.563, 9.62, 24.71], [2.06, 6.9, 24.891], [5.564, 3.116, 26.296], [2.062, 1.648, 24.907], [9.965, 2.551, 22.396], [5.559, 6.894, 24.899], [0.306, 5.332, 22.978], [2.057, 9.623, 24.705], [9.062, 4.372, 24.706], [2.062, 3.119, 26.291], [5.562, 1.644, 24.914], [0.196, 10.397, 17.025], [8.959, 5.458, 21.08], [9.06, 1.648, 24.909], [7.311, 0.531, 25.202], [2.008, 5.424, 20.951], [1.862, 10.092, 18.276], [4.306, 10.232, 18.803], [2.058, 8.364, 26.284], [1.699, 2.527, 21.396], [5.515, 4.381, 22.506], [0.308, 5.782, 25.183], [7.314, 4.406, 26.664], [9.053, 9.623, 24.708], [8.755, 4.155, 22.604], [0.24, 6.56, 21.146], [0.31, 7.212, 26.711], [3.271, 2.156, 16.289], [10.191, 7.282, 13.115], [5.23, 4.725, 19.062], [3.436, 1.798, 13.357], [10.373, 7.283, 19.231], [7.854, 0.515, 14.591], [9.63, 2.541, 18.58], [5.888, 9.057, 20.447], [9.176, 5.942, 15.892], [9.283, 6.732, 14.292], [0.74, 8.62, 16.262], [8.252, 1.947, 13.641], [0.835, 1.08, 15.708], [3.219, 2.4, 18.869], [8.893, 10.153, 15.818], [3.061, 9.008, 14.966], [3.406, 3.051, 17.468], [7.917, 7.669, 19.556], [8.972, 2.614, 20.046], [9.103, 1.342, 17.746], [0.23, 7.275, 9.891], [4.061, 8.438, 22.351], [2.359, 4.228, 17.362], [10.425, 6.038, 12.153], [5.289, 0.802, 20.866], [10.363, 1.778, 20.912], [9.615, 8.474, 12.5], [2.612, 0.02, 20.641], [7.541, 10.308, 17.208], [5.628, 10.331, 19.686], [9.672, 3.851, 17.944], [6.718, 0.427, 18.841], [2.857, 9.704, 19.314], [9.189, 9.287, 18.206], [0.495, 1.924, 19.134], [3.004, 8.252, 19.615], [3.411, 5.67, 11.668], [1.128, 7.465, 13.714], [9.07, 7.778, 18.578], [1.949, 7.928, 15.242], [4.18, 6.024, 19.27], [6.716, 8.984, 17.078]]}, "structure_after_r2SCAN": {"cell_angstrom": [10.5, 10.5, 32.0], "elements": "O O Si O Si O O O O O Si Si O O O O O O O Si O O Si O O O O O Si O O O O Si O Si O Si O O Si O O O Si O O O Si O Si Si Si Si Si O O O O O O O O O Si Si Si Si O Si O Si O O O Hf O O O O O O O Hf Hf O O O O O Hf Hf O O O O O O Hf Hf O O Hf O Hf O O Hf Hf O Hf Hf O O Hf O Hf O O Hf O O O O O O Hf O Hf O O Hf O O O Hf O Hf Hf O O Hf Hf O O P V O O V P O V O O O O O O O P O O O O O O O O V O O V P O O P O O O O O P V O O", "tags": "111011001000011111000100110010101011101010011011010000000011000001111111212212121112222111212211112111111221122112221222212122221122111211222112111111111111111111111111111111111111111111", "positions_angstrom": [[1.412, 3.658, 14.819], [10.284, 4.716, 9.633], [2.316, 0.226, 9.449], [2.556, 7.418, 8.74], [2.802, 4.287, 10.969], [0.518, 1.558, 12.691], [2.048, 0.667, 7.913], [3.734, 3.728, 5.979], [1.297, 9.567, 9.903], [0.396, 8.59, 7.695], [4.088, 7.032, 8.39], [5.14, 9.681, 6.86], [4.251, 5.845, 7.302], [3.956, 3.135, 11.143], [9.054, -0.054, 20.724], [5.804, 2.542, 12.85], [6.765, 9.952, 13.291], [4.318, 8.232, 11.662], [7.866, 5.01, 7.59], [4.957, 4.532, 6.664], [5.914, 10.472, 8.062], [8.282, -0.002, 9.287], [1.022, 4.642, 8.553], [4.654, 8.32, 7.6], [7.542, 1.826, 11.004], [6.218, 9.14, 10.235], [7.579, 8.41, 7.891], [7.849, 2.363, 8.33], [0.763, 2.138, 11.216], [9.134, 9.117, 5.818], [1.408, 3.633, 11.518], [1.551, 3.405, 7.641], [6.907, 4.313, 9.931], [1.189, 8.236, 9.043], [7.839, 4.139, 12.3], [9.962, 6.048, 10.539], [6.015, 5.015, 19.239], [7.139, 3.821, 8.41], [2.302, 5.879, 16.123], [9.204, 5.132, 5.447], [1.36, 4.557, 16.129], [6.347, 9.361, 5.785], [3.873, 10.435, 6.187], [2.378, 4.81, 9.477], [4.78, 9.602, 10.852], [7.524, 7.031, 5.704], [6.004, 6.025, 11.879], [2.014, 1.441, 10.435], [2.306, 0.413, 6.329], [3.758, 10.022, 9.65], [7.704, 5.474, 6.042], [7.001, 9.549, 8.885], [0.225, 5.644, 5.835], [2.143, 3.384, 6.099], [7.676, 8.526, 6.265], [5.615, 3.677, 7.88], [6.231, 4.824, 5.635], [2.024, 1.841, 5.596], [4.885, 6.616, 9.698], [9.977, 1.977, 10.182], [0.423, 7.21, 5.379], [0.58, 5.734, 7.429], [1.295, 9.807, 5.664], [1.266, 4.502, 5.27], [0.193, 8.676, 6.104], [4.619, 6.657, 11.299], [7.244, 5.215, 11.217], [8.46, 1.555, 9.688], [8.379, 6.255, 10.726], [7.353, 2.594, 12.411], [4.804, 0.479, 11.684], [4.423, 1.97, 12.214], [8.252, 6.639, 24.695], [4.714, 5.92, 21.307], [6.503, 9.392, 26.469], [4.756, 8.103, 26.089], [8.039, 6.518, 17.059], [1.257, 4.119, 24.506], [6.54, 0.073, 22.863], [3.007, 1.709, 26.528], [0.843, 7.566, 21.704], [7.898, 4.455, 15.189], [3.026, 0.175, 22.785], [8.259, 2.86, 26.093], [-0.496, 0.275, 24.995], [4.761, 4.111, 24.509], [-0.492, 1.709, 26.522], [6.29, 2.943, 22.235], [-0.41, 10.145, 22.931], [3.074, 2.846, 22.581], [8.254, 8.104, 26.088], [8.188, 9.429, 22.395], [3.0, 9.393, 26.463], [6.504, 6.952, 26.516], [4.166, 3.326, 20.462], [6.334, 0.546, 15.777], [8.622, 7.634, 21.646], [2.797, 5.343, 22.812], [6.504, 5.52, 24.989], [6.629, 6.605, 21.03], [6.362, 8.146, 22.338], [4.223, 3.34, 17.67], [4.836, 9.435, 22.339], [-0.155, 5.084, 16.321], [1.425, 9.302, 22.426], [3.002, 6.954, 26.515], [3.005, 4.149, 26.461], [1.277, 3.933, 22.407], [1.642, 1.78, 14.324], [-0.5, 9.395, 26.46], [3.003, 5.522, 24.989], [2.922, 1.649, 20.94], [6.552, 5.404, 22.9], [6.509, 1.707, 26.53], [3.005, 0.275, 25.001], [-0.494, 4.15, 26.457], [2.758, 6.567, 20.976], [4.758, 9.362, 24.511], [1.255, 6.642, 24.691], [4.759, 2.858, 26.096], [1.258, 1.39, 24.707], [9.207, 2.354, 22.134], [4.754, 6.636, 24.699], [-0.496, 5.075, 22.798], [1.252, 9.365, 24.505], [8.257, 4.114, 24.506], [1.258, 2.861, 26.091], [4.758, 1.386, 24.714], [-0.369, 9.943, 16.64], [8.176, 5.173, 20.867], [8.255, 1.39, 24.709], [6.506, 0.272, 25.002], [1.204, 5.142, 20.78], [1.043, 9.871, 18.173], [3.521, 9.784, 18.575], [1.254, 8.106, 26.085], [0.998, 2.164, 21.282], [4.729, 4.13, 22.37], [-0.496, 5.524, 24.984], [6.509, 4.148, 26.464], [8.249, 9.365, 24.509], [7.956, 3.916, 22.423], [-0.564, 6.282, 20.959], [-0.495, 6.954, 26.511], [2.827, 1.698, 16.322], [10.282, 7.13, 13.145], [4.51, 4.435, 19.087], [3.339, 1.76, 13.374], [9.63, 6.915, 19.016], [7.46, 0.342, 14.374], [8.919, 2.2, 18.316], [4.995, 8.52, 20.212], [8.83, 5.604, 15.678], [9.295, 6.508, 14.222], [0.312, 8.081, 16.253], [8.131, 1.792, 13.63], [0.539, 0.487, 15.377], [2.666, 1.834, 18.888], [8.38, 9.747, 15.48], [2.899, 8.527, 15.583], [2.858, 2.547, 17.544], [7.183, 7.387, 19.245], [8.146, 2.143, 19.726], [8.72, 0.882, 17.528], [0.213, 7.273, 9.882], [3.222, 8.168, 22.248], [1.751, 3.66, 17.46], [10.502, 5.971, 12.103], [4.629, 0.334, 20.586], [9.612, 1.538, 20.679], [9.785, 8.411, 12.656], [1.888, -0.338, 20.49], [6.941, 9.81, 16.869], [4.863, 9.809, 19.417], [8.701, 3.457, 17.615], [5.994, -0.261, 18.53], [2.06, 9.38, 19.137], [8.502, 8.853, 17.821], [-0.166, 1.982, 19.035], [2.119, 7.913, 19.425], [3.384, 5.655, 11.684], [1.203, 7.189, 13.814], [8.362, 7.379, 18.286], [1.738, 7.462, 15.499], [3.37, 5.662, 19.157], [6.122, 8.543, 16.482]]}, "run_times": ["melt and quench of 2 cells with the learned potential PET-MAD, 64 runs (186 atoms): 2,482 to 6,458 s each on 4 vCPUs (AMD EPYC, Intel Xeon).", "r²SCAN relaxation, 127 runs (186 atoms): 178 to 1,046 s each on 16 vCPUs (AMD EPYC, Intel Xeon).", "HSE06 single point, 4 runs (186 atoms): 775 to 1,343 s each on 16 vCPUs (AMD EPYC, Intel Xeon)."]}